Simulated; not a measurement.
{"material": "amorphous SiO₂/largely crystalline HfO₂ with an oxide layer of 75% Li and 25% Pb", "family": "dipole layers between amorphous silica and largely crystalline hafnia", "design": {"dopant": "Li", "codopant": "Pb", "share": 25}, "added_cations_1e14_per_cm2": {"Li": 5.44, "Pb": 1.81}, "method": "Learned potentials made this structure. NEP89 quenched the two films, and PET-MAD relaxed them, and then, with every mass set to 25 u, melted the middle of the stack at 5000 K, held it at 3200 K for 4.5 ps, cooled it to 1400 K in 9 ps and then to 100 K, and relaxed it. r²SCAN at 500 eV (PAW, Γ point, dipole correction) then relaxed it for up to 12 steps, towards 0.12 eV/Å. Atoms tagged 0 stayed where the potentials put them, and those tagged 2 moved as one body. The undoped stacks' and crystalline oxides' values were calculated beforehand in the DFT code, with the same PAW files. A threshold shift is the vacuum step of a blank, which is the same stack with a layer of HfO₂, less this stack's.", "check_against_measurements": "This method missed its check: for six elements, differences between mean shifts were 0.32 V off, where 0.25 was allowed and predicting no change gives 0.44. That supports a large change's direction, and not its size. The other quantities are unchecked. No measured shift was compared for Li. No measured shift was compared for Pb.", "limits": "There is no silicon channel, gate metal or fixed charge, and the layer was put at the interface by hand. The potentials have no explicit long-range electrostatics. PET-MAD's energies favour large dipoles more than r²SCAN's do, so it probably exaggerates differences between layers. The slab's free faces can set its gap. The melt's height is fixed by an assumed volume for each oxide, which the added thickness mostly repeats.", "note": "This is one small glass. Its step scatters from glass to glass by 0.6 to 1.2 V, depending on the layer, so only the mean of many is a prediction. A state's shares are as the DFT code divides it among the atoms, and another division would give other shares.", "zero_of_the_shifts": "The blank only adds HfO₂ to HfO₂, which should shift nothing, yet its vacuum step lies 0.26 ± 0.05 V from that of the stack with no layer, for an unknown cause. So the zero of these shifts is unsure by about that much, and those from the blank were mostly more negative than the measured ones.", "threshold_shift_of_all_cells_V": {"mean": -0.996, "standard_error": 0.079, "cells": 126, "mean_from_the_stack_with_no_layer": -0.726}, "r2SCAN": {"vacuum_step_hafnia_less_silica_eV": -0.369, "slab_gap_eV": 4.174, "highest_filled_state_shares": {"O": 0.66, "Si": 0.01, "Hf": 0.03, "Pb": 0.29, "Li": 0.01}, "lowest_empty_state_shares": {"O": 0.45, "Si": 0.0, "Hf": 0.54, "Pb": 0.0, "Li": 0.01}, "threshold_shift_V": -1.257, "largest_force_left_eV_per_angstrom": 0.053, "dopants": {"Li": {"effective_coordination_number": 3.26, "oxygen_bond_angstrom": 1.961, "share_of_its_oxygens_on_Si": 0.57, "share_of_its_oxygens_on_Hf": 0.57}, "Pb": {"effective_coordination_number": 3.14, "oxygen_bond_angstrom": 2.271, "share_of_its_oxygens_on_Si": 0.29, "share_of_its_oxygens_on_Hf": 0.71}}, "Si_O_Si_bridges": 42, "oxygens_on_one_Si": 12, "O_O_bonds": 0}, "structure_from_the_learned_potentials": {"cell_angstrom": [10.5, 10.5, 28.0], "elements": "O O O Si O Si Si Si O O O O O O Si O Si Si O O O O O O Si O Si O O Si Si Si O Si O O O Si Si O O O O O O O O Si O O O Si O Si O O O O O O Si O Si O Si O Si O Si O Si O O O O O O O Hf O O O O O O Hf Hf Hf O Hf O Hf O O Hf O O O O O O O O O O Hf O O Hf O O O O Hf O Hf Hf O O O O Hf O Hf O O Hf O O O Hf Hf O O Hf Hf Hf Hf O Hf Hf O O Hf O Pb O Li Li Li Pb O Li O O Li Li", "tags": "1010001111111110011110001100010101011111001110111010111000000010011100001121121121221222111112221212112112221122111122222121122111112122222122211111111111111", "positions_angstrom": [[5.599, 7.552, 11.652], [4.009, 0.845, 5.906], [0.769, 0.685, 19.041], [4.506, 9.771, 6.021], [3.148, 3.468, 6.373], [2.521, 4.906, 6.97], [3.436, 4.975, 9.946], [9.018, 2.952, 9.467], [5.294, 0.179, 12.447], [9.736, 4.938, 12.21], [8.914, 1.925, 13.205], [9.615, 4.237, 14.788], [2.386, 5.903, 10.824], [9.414, 8.487, 10.34], [4.831, 1.252, 13.673], [4.399, 2.02, 8.266], [7.486, 9.611, 6.212], [3.954, 1.996, 9.862], [3.498, 2.074, 13.233], [3.021, 0.788, 10.314], [8.586, 8.477, 12.885], [7.993, 0.663, 6.071], [10.472, 0.589, 6.456], [8.596, 8.468, 5.798], [6.119, 0.551, 11.048], [7.473, 6.065, 10.892], [9.773, 7.464, 6.354], [3.448, 8.718, 5.31], [9.188, 4.302, 8.483], [2.18, 2.437, 14.156], [3.411, 1.947, 6.969], [8.151, 4.777, 11.686], [0.634, 7.739, 5.464], [2.665, 5.265, 14.97], [2.069, 1.305, 7.627], [3.073, 8.22, 11.985], [0.566, 7.733, 12.158], [9.792, 8.742, 11.921], [0.164, 4.529, 13.538], [7.718, 0.666, 11.246], [2.666, 6.396, 6.262], [0.243, 10.16, 8.851], [10.188, 10.387, 11.955], [3.207, 3.408, 10.252], [1.246, 5.592, 14.141], [9.349, 5.873, 6.281], [5.778, 9.869, 9.966], [1.895, 7.426, 11.239], [1.497, 8.086, 9.795], [8.902, 1.745, 8.349], [5.448, 1.932, 10.565], [9.834, 4.478, 6.995], [4.968, 5.331, 10.34], [9.172, 1.178, 11.791], [9.94, 2.078, 10.594], [1.863, 9.152, 7.15], [10.144, 7.732, 7.931], [6.03, 9.548, 5.44], [9.42, 3.087, 6.19], [0.948, 4.583, 7.144], [9.185, 1.55, 6.749], [3.348, 5.159, 8.327], [5.94, 6.616, 10.415], [7.209, 9.273, 7.775], [2.166, 7.961, 6.036], [6.128, 2.156, 13.976], [0.062, 8.57, 9.221], [7.999, 3.567, 10.583], [1.078, 0.036, 7.511], [4.611, 9.432, 7.619], [5.838, 8.989, 8.573], [5.655, 7.423, 8.962], [0.38, 2.572, 16.971], [7.372, 4.51, 13.085], [1.573, 4.246, 22.638], [3.841, 5.658, 13.92], [0.378, 5.966, 16.904], [4.012, 0.737, 22.688], [6.936, 9.52, 18.599], [0.2, 4.271, 18.938], [1.608, 2.5, 20.681], [8.036, 0.64, 18.127], [1.572, 0.746, 22.634], [6.825, 7.741, 22.639], [0.278, 9.223, 16.999], [5.45, 4.24, 21.165], [0.201, 4.243, 21.162], [8.118, 5.989, 22.262], [3.08, 9.703, 17.218], [6.923, 2.34, 18.32], [5.732, 9.368, 16.973], [1.605, 2.571, 18.587], [5.601, 0.734, 18.988], [4.015, 4.239, 22.689], [5.449, 0.738, 21.166], [9.262, 0.742, 22.69], [2.813, 4.261, 18.642], [1.61, 9.491, 20.68], [8.471, 7.937, 15.797], [9.265, 4.241, 22.688], [8.388, 5.619, 17.535], [2.918, 5.992, 16.413], [9.581, 2.494, 20.872], [4.454, 0.438, 15.005], [8.125, 7.913, 18.627], [8.116, 9.489, 22.264], [9.586, 9.494, 20.875], [4.333, 2.489, 20.875], [4.204, 7.778, 16.934], [6.236, 7.62, 14.186], [6.86, 5.992, 20.679], [9.584, 5.992, 20.869], [1.023, 3.166, 13.221], [7.799, 3.063, 14.409], [5.585, 7.8, 19.084], [6.729, 6.138, 18.547], [8.115, 2.491, 22.265], [4.334, 9.488, 20.872], [6.861, 9.486, 20.681], [6.824, 4.243, 22.635], [1.574, 7.74, 22.632], [4.55, 0.648, 17.041], [1.61, 5.988, 20.676], [1.787, 5.903, 18.444], [5.679, 6.392, 16.881], [4.335, 5.989, 20.872], [0.198, 0.745, 21.165], [8.083, 3.068, 16.526], [2.638, 3.632, 15.208], [6.039, 4.222, 18.937], [1.586, 9.349, 18.53], [9.765, 4.25, 16.963], [9.266, 7.739, 22.685], [5.616, 2.347, 16.909], [0.201, 7.74, 21.16], [5.453, 7.738, 21.165], [2.865, 5.988, 22.261], [2.864, 2.491, 22.263], [4.014, 7.738, 22.689], [9.591, 7.532, 17.307], [2.866, 9.488, 22.263], [6.858, 2.49, 20.682], [6.821, 0.74, 22.635], [4.423, 7.45, 13.42], [2.895, 7.578, 18.493], [7.404, 9.423, 14.638], [3.644, 8.259, 15.045], [2.738, 9.949, 15.148], [1.17, 0.896, 10.45], [7.222, 7.31, 12.603], [10.174, 0.701, 15.948], [0.409, 7.663, 19.047], [3.728, 9.755, 11.072], [3.16, 1.789, 17.786], [1.643, 1.073, 14.827], [7.012, 6.702, 15.59], [4.324, 3.686, 17.68]]}, "structure_after_r2SCAN": {"cell_angstrom": [10.5, 10.5, 28.0], "elements": "O O O Si O Si Si Si O O O O O O Si O Si Si O O O O O O Si O Si O O Si Si Si O Si O O O Si Si O O O O O O O O Si O O O Si O Si O O O O O O Si O Si O Si O Si O Si O Si O O O O O O O Hf O O O O O O Hf Hf Hf O Hf O Hf O O Hf O O O O O O O O O O Hf O O Hf O O O O Hf O Hf Hf O O O O Hf O Hf O O Hf O O O Hf Hf O O Hf Hf Hf Hf O Hf Hf O O Hf O Pb O Li Li Li Pb O Li O O Li Li", "tags": "1010001111111110011110001100010101011111001110111010111000000010011100001121121121221222111112221212112112221122111122222121122111112122222122211111111111111", "positions_angstrom": [[5.59, 7.575, 11.571], [4.009, 0.845, 5.906], [0.643, 0.5, 18.718], [4.506, 9.771, 6.021], [3.148, 3.468, 6.373], [2.521, 4.906, 6.97], [3.4, 4.956, 9.946], [8.988, 2.953, 9.448], [5.263, 0.112, 12.331], [9.675, 4.877, 12.032], [8.8, 1.861, 13.129], [9.528, 4.131, 14.57], [2.32, 5.866, 10.795], [9.382, 8.478, 10.309], [4.72, 1.193, 13.495], [4.399, 2.02, 8.266], [7.486, 9.611, 6.212], [3.935, 1.984, 9.854], [3.378, 1.959, 13.0], [3.019, 0.755, 10.272], [8.549, 8.512, 12.836], [7.993, 0.663, 6.071], [10.472, 0.589, 6.456], [8.596, 8.468, 5.798], [6.108, 0.553, 10.984], [7.447, 6.051, 10.79], [9.773, 7.464, 6.354], [3.448, 8.718, 5.31], [9.188, 4.302, 8.483], [2.06, 2.286, 13.932], [3.411, 1.947, 6.969], [8.077, 4.75, 11.58], [0.634, 7.739, 5.464], [2.603, 5.1, 14.743], [2.069, 1.305, 7.627], [3.059, 8.173, 11.911], [0.536, 7.736, 12.128], [9.764, 8.746, 11.884], [0.088, 4.406, 13.339], [7.71, 0.64, 11.123], [2.666, 6.396, 6.262], [0.243, 10.16, 8.851], [10.181, 10.388, 11.884], [3.168, 3.388, 10.229], [1.2, 5.451, 13.904], [9.349, 5.873, 6.281], [5.751, 9.883, 9.918], [1.852, 7.4, 11.203], [1.474, 8.063, 9.762], [8.902, 1.745, 8.349], [5.432, 1.946, 10.551], [9.834, 4.478, 6.995], [4.923, 5.327, 10.351], [9.138, 1.153, 11.719], [9.913, 2.11, 10.582], [1.863, 9.152, 7.15], [10.144, 7.732, 7.931], [6.03, 9.548, 5.44], [9.42, 3.087, 6.19], [0.948, 4.583, 7.144], [9.185, 1.55, 6.749], [3.348, 5.159, 8.327], [5.916, 6.6, 10.373], [7.209, 9.273, 7.775], [2.166, 7.961, 6.036], [5.97, 2.157, 13.785], [0.046, 8.577, 9.214], [7.894, 3.527, 10.5], [1.078, 0.036, 7.511], [4.611, 9.432, 7.619], [5.838, 8.989, 8.573], [5.655, 7.423, 8.962], [0.275, 2.415, 16.646], [7.291, 4.509, 12.971], [1.436, 4.052, 22.326], [3.8, 5.488, 13.719], [0.282, 5.809, 16.618], [3.875, 0.542, 22.376], [6.868, 9.328, 18.302], [0.058, 4.085, 18.643], [1.471, 2.305, 20.369], [7.938, 0.451, 17.834], [1.435, 0.552, 22.322], [6.688, 7.546, 22.327], [0.232, 9.025, 16.683], [5.312, 4.046, 20.853], [0.064, 4.048, 20.85], [7.981, 5.795, 21.95], [3.02, 9.528, 17.018], [6.82, 2.16, 18.051], [5.659, 9.195, 16.678], [1.476, 2.381, 18.272], [5.499, 0.533, 18.695], [3.878, 4.044, 22.377], [5.312, 0.544, 20.854], [9.125, 0.547, 22.378], [2.677, 4.072, 18.367], [1.473, 9.296, 20.368], [8.324, 7.988, 15.653], [9.128, 4.046, 22.376], [8.256, 5.512, 17.123], [2.837, 5.812, 16.191], [9.444, 2.299, 20.56], [4.328, 0.325, 14.781], [8.029, 7.705, 18.408], [7.979, 9.294, 21.952], [9.449, 9.3, 20.563], [4.196, 2.294, 20.563], [4.132, 7.6, 16.745], [6.176, 7.542, 14.059], [6.722, 5.797, 20.367], [9.447, 5.797, 20.557], [0.91, 3.026, 12.997], [7.647, 3.014, 14.264], [5.452, 7.606, 18.747], [6.63, 5.948, 18.232], [7.978, 2.296, 21.953], [4.197, 9.293, 20.56], [6.724, 9.291, 20.37], [6.687, 4.048, 22.323], [1.437, 7.545, 22.32], [4.45, 0.478, 16.806], [1.473, 5.793, 20.364], [1.683, 5.726, 18.159], [5.584, 6.197, 16.578], [4.198, 5.794, 20.56], [0.061, 0.55, 20.853], [7.986, 2.923, 16.327], [2.537, 3.469, 14.982], [5.936, 4.04, 18.632], [1.477, 9.166, 18.241], [9.675, 4.104, 16.71], [9.129, 7.545, 22.373], [5.53, 2.169, 16.634], [0.064, 7.546, 20.848], [5.316, 7.544, 20.853], [2.728, 5.794, 21.949], [2.727, 2.296, 21.952], [3.877, 7.544, 22.377], [9.491, 7.371, 17.046], [2.729, 9.293, 21.951], [6.721, 2.295, 20.37], [6.684, 0.545, 22.323], [4.387, 7.304, 13.293], [2.777, 7.396, 18.258], [7.185, 9.436, 14.528], [3.554, 8.105, 14.863], [2.62, 9.776, 14.915], [1.185, 0.923, 10.531], [7.215, 7.334, 12.511], [10.054, 0.508, 15.678], [0.283, 7.484, 18.748], [3.75, 9.713, 11.03], [3.037, 1.645, 17.45], [1.526, 0.904, 14.555], [7.006, 6.591, 15.381], [4.177, 3.489, 17.36]]}, "run_times": ["melt and quench of 2 cells with the learned potential PET-MAD, 64 runs (157 atoms): 3,296 to 5,521 s each on 4 vCPUs (AMD EPYC, Intel Xeon).", "r²SCAN relaxation, 126 runs (157 atoms): 100 to 691 s each on 16 vCPUs (AMD EPYC, Intel Xeon).", "HSE06 single point, 4 runs (157 atoms): 333 to 671 s each on 16 vCPUs (AMD EPYC, Intel Xeon)."]}